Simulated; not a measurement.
{"formula": "Tl2CN2", "space_group": "P-1", "property": "relaxed structure and formation energy", "method": {"name": "r²SCAN+rVV10", "program": "our DFT code", "known_error": "On layered crystals in our tests, it missed measured formation enthalpies by 0.08 eV per atom and volumes by 1.9% on average. Its competing phases and elements may have used any of our builds. Put on one zero, their energies agreed within 0.13 meV per atom in nine of ten, but about one magnetic run in fifty ended in another state."}, "notes": ["The values with spin–orbit coupling rest on a further run, with no atom moved. All the others leave it out. In our tests on six compounds, our DFT code and VASP differed by 0.01 eV per atom on average in the coupling's effect on the formation energy.", "The hull is built from a list of measured and predicted phases of these elements, in the same method. Most of those were relaxed by a learned potential and then loosely by DFT, which in a few left the potential's cell as it was.", "Without spin–orbit coupling, which lowers free atoms of Tl, Pb, Bi and Po, the cohesive energy is too high.", "A label such as Tl1 counts that element's sites, in the structure's order.", "The formation energy is relative to hcp Tl, graphite and N₂ molecules.", "Our list of phases has no other structure of this formula, so none was compared.", "The gap in r²SCAN+rVV10 is typically 20 to 30% too narrow, by our tests."], "values": {"formation_energy_eV_per_atom": 0.064, "energy_above_hull_meV_per_atom": 83, "cohesive_energy_eV_per_atom": 4.34, "band_gap_eV": 1.76, "gap_is_direct": false, "least_direct_gap_eV": 2.12, "density_g_per_cm3": 7.6, "volume_Å3_per_atom": 19.62, "magnetic_order": "none", "formation_energy_with_spin_orbit_eV_per_atom": 0.115, "band_gap_with_spin_orbit_eV": 1.68, "least_direct_gap_with_spin_orbit_eV": 1.98, "dimensions_of_bonding": 2, "is_polar": false, "nearest_neighbours_Å": {"C–N": 1.23, "Tl–N": 2.51}, "neighbours": {"Tl1 and Tl3": "3 N at 2.51 to 2.62 Å [TlN₃ trigonal pyramid]", "Tl2": "3 N (1 at 2.58, 1 at 2.59 and 1 at 2.69 Å) [TlN₃ trigonal pyramid]", "C1 and C2": "2 N at 1.23 Å (176 to 180° apart)", "N1, N2 and N3": "1 C at 1.23 Å and 3 Tl at 2.51 to 2.69 Å"}, "shortest_distances_of_other_pairs_Å": {"Tl–Tl": 3.41}, "lowest_mixture_of_other_formulas": [{"formula": "N2", "space_group": "P4_2/mnm", "share_of_atoms": 0.4, "formation_energy_eV_per_atom": -0.047, "structure_is_from": "the Materials Project"}, {"formula": "Tl", "share_of_atoms": 0.4}, {"formula": "C", "share_of_atoms": 0.2}], "energy_above_that_mixture_meV_per_atom": 83}, "structure": {"cell": {"a": 5.347, "b": 6.521, "c": 9.578, "alpha": 98.48, "beta": 98.69, "gamma": 113.68}, "sites": [["Tl", "2i", 0.0819, 0.9394, 0.3201], ["Tl", "2i", 0.3179, 0.6794, 0.9528], ["Tl", "2i", 0.3837, 0.5676, 0.3148], ["C", "1a", 0, 0, 0], ["C", "2i", 0.2683, 0.7361, 0.6399], ["N", "2i", 0.0992, 0.761, 0.7062], ["N", "2i", 0.2156, 0.0085, 0.0734], ["N", "2i", 0.448, 0.7116, 0.5815]], "relaxed_in": "r²SCAN+rVV10", "before_relaxation": {"source": "a calculated one from the Materials Project", "space_group": "P-1", "cell": {"a": 5.323, "b": 6.854, "c": 9.851, "alpha": 99.24, "beta": 98.54, "gamma": 112.29}, "sites": [["Tl", "2i", 0.0951, 0.9686, 0.3165], ["Tl", "2i", 0.3228, 0.692, 0.9554], ["Tl", "2i", 0.3865, 0.5762, 0.3232], ["C", "1a", 0, 0, 0], ["C", "2i", 0.2606, 0.7209, 0.6446], ["N", "2i", 0.0892, 0.7431, 0.7099], ["N", "2i", 0.2187, 0.0102, 0.0705], ["N", "2i", 0.442, 0.6988, 0.587]]}}, "notes_on_the_results": {"notes": ["DFT reaches this structure both by itself and after a learned potential has taken the relaxation's first steps. No distortion of lower symmetry was looked for, except any that an order of spins or orbitals brings, so the crystal may be unstable against one.", "Through their 3 N, Tl1 and Tl2 each share an edge with 1 Tl, and corners with 4 Tl (Tl–N–Tl 92 to 128°). Through its 3 N, Tl3 shares edges with 2 Tl, and corners with 2 Tl (Tl–N–Tl 92 to 110°). That count leaves out C.", "The strongest bonds, judged by their lengths, form layers, and the shortest contact between those is Tl–Tl at 3.41 Å.", "No moments survive from a start with parallel spins.", "The band gap is indirect, from a point near k = (−0.4, 0.12, 0.53) to a point near k = (0.24, 0.29, −0.02). The least direct gap lies at a point near k = (−0.5, 0.2, 0.42). Here k is in the reciprocal axes of the conventional cell."]}, "run_times": {"relaxation_and_ground_state": ["Our DFT code, r²SCAN+rVV10 single point, 2 runs (15 atoms, spin-polarised): 7 s (32 k-points) and 11 s (40 k-points) on 16 vCPUs (AMD EPYC).", "Our DFT code, r²SCAN+rVV10 single point (15 atoms, 24 k-points): 7 s on 4 vCPUs (AMD EPYC).", "Our DFT code, r²SCAN+rVV10 relaxation, 4 runs (15 atoms): from 8 s (24 k-points, 6 steps) to 14 s (160 k-points, 2 steps) on 16 vCPUs (AMD EPYC), summing to 44 s.", "Our DFT code, r²SCAN+rVV10 single point with band energies, 3 runs (15 atoms, 40 k-points): from 8 s (bands at 30 k-points) to 16 s (bands at 143 k-points) on 16 vCPUs (AMD EPYC), summing to 37 s.", "Our DFT code, r²SCAN+rVV10+SOC single point with band energies (15 atoms, 24 k-points, bands at 15 k-points): 12 s on 16 vCPUs (AMD EPYC).", "Together these used 30 vCPU-minutes."]}}